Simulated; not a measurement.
{"material": "amorphous Sb₁₁Se₈₂S₇", "nominal_atomic_percent": {"S": 7.0, "Sb": 11.0, "Se": 82.0}, "how_its_cells_were_made": "A learned potential (a NEP) cooled 6 melts of about 100 atoms (starting temperature 1200 K) at 0.7 K/ps, under 0.3 GPa, and another, PET-MAD, annealed them. VASP, in r²SCAN+rVV10 without spin, then relaxed each glass's atoms and volume at 0 K. The melts were cooled under a load, which was chosen to bring six trial glasses near their measured densities. So fast a quench leaves more disorder than a real glass has, and the composition may really crystallise or unmix.", "cell": "Number 4 of 6. One cell's values scatter about the glass's.", "atoms_in_the_cell": {"S": 7, "Sb": 10, "Se": 80}, "structure": {"method": "A learned potential's quench, last relaxed in r²SCAN+rVV10 by our DFT code.", "cubic_cell_side_angstrom": 14.28, "positions_angstrom": {"S": [[0.04, 11.35, 11.37], [11.47, 13.68, 11.46], [7.75, 10.99, 7.71], [13.16, 7.71, 12.76], [6.62, 12.79, 1.95], [10.78, 7.73, 2.22], [1.8, 2.23, 6.44]], "Sb": [[3.55, 6.39, 4.06], [7.92, 13.37, 8.43], [8.73, 4.22, 8.8], [11.94, 12.15, 6.81], [1.67, 12.12, 9.71], [1.37, 10.2, 13.09], [8.93, 8.34, 9.62], [13.88, 7.13, 4.35], [9.84, 10.86, 1.18], [5.47, 6.14, 8.0]], "Se": [[4.7, 8.88, 1.67], [3.92, 1.63, 2.97], [9.48, 9.57, 13.17], [9.2, 5.27, 0.22], [13.44, 5.69, 13.72], [8.91, 4.45, 3.75], [2.28, 7.17, 6.48], [12.29, 6.11, 2.4], [14.23, 0.97, 2.68], [3.05, 6.84, 11.67], [12.61, 2.62, 12.37], [4.62, 11.65, 12.39], [10.61, 4.71, 5.3], [11.62, 3.23, 8.37], [3.07, 13.25, 6.91], [11.33, 12.53, 4.26], [9.77, 10.0, 7.58], [12.12, 8.0, 7.51], [3.32, 9.27, 6.3], [13.79, 14.09, 6.93], [11.08, 6.87, 9.28], [5.53, 8.83, 5.38], [5.6, 10.13, 3.42], [1.5, 4.63, 3.85], [12.59, 2.45, 3.5], [13.98, 4.42, 11.72], [0.87, 1.97, 0.76], [6.25, 8.49, 12.74], [7.59, 11.78, 0.26], [7.39, 1.32, 11.23], [7.1, 0.65, 1.38], [4.65, 2.02, 13.63], [10.39, 5.63, 12.54], [10.31, 14.06, 13.28], [6.62, 14.12, 6.27], [2.1, 1.88, 10.67], [1.46, 8.09, 2.79], [0.21, 11.52, 2.11], [3.81, 1.33, 9.21], [12.61, 9.49, 4.44], [6.24, 1.71, 3.29], [1.93, 13.2, 4.74], [9.39, 2.2, 10.4], [3.04, 3.22, 12.47], [3.31, 13.46, 11.64], [2.95, 9.64, 10.08], [2.56, 7.21, 13.91], [6.65, 3.09, 12.7], [6.11, 3.99, 9.24], [13.58, 9.2, 0.08], [8.21, 2.41, 6.78], [7.24, 6.02, 4.25], [14.12, 1.0, 13.17], [5.0, 9.79, 9.19], [10.5, 8.43, 4.29], [0.72, 4.06, 6.04], [0.59, 10.52, 7.54], [1.6, 12.3, 0.38], [9.77, 0.02, 4.17], [4.57, 4.87, 1.91], [6.56, 7.79, 0.66], [10.37, 13.97, 7.83], [3.61, 13.53, 3.22], [7.78, 7.19, 7.52], [5.11, 12.26, 6.44], [10.63, 1.55, 2.59], [5.56, 4.89, 5.52], [11.24, 10.1, 11.74], [3.73, 2.89, 7.44], [1.62, 10.35, 3.64], [14.18, 14.15, 9.2], [10.57, 2.48, 6.45], [13.69, 9.13, 8.97], [8.47, 3.06, 0.04], [11.5, 12.74, 0.54], [10.6, 11.93, 10.4], [2.55, 5.11, 0.79], [8.48, 5.9, 11.13], [6.22, 11.3, 10.77], [5.43, 6.56, 11.65]]}}, "density": {"method": "The volume that VASP's r²SCAN+rVV10 gave after the learned potential's quench.", "known_error": "It was about 4% under the measured density in 32 chalcogenide glasses and films.", "g_per_cm3": 4.43}, "thermal_conductivity": {"method": "Calculated by the harmonic theory of Allen and Feldman, in r²SCAN+rVV10 without spin, by our plane-wave PAW DFT code. That relaxed the cell's atoms again at its volume, to 0.003 eV/Å, and found its force constants by perturbation theory, at 300 eV and Γ. They were interpolated to 4×4×4 wavevectors. The long-ranged forces of the Born charges are left out in this cell, where the filled and empty levels at that k-point, which may be a defect's, lie within 0.5 eV, and the levels there are smeared by 0.05 eV. A mode's diffusivity sums its couplings to the others by the heat flux, and we gave that sum's delta function a Gaussian's standard deviation of 0.35 meV, which is four spacings of the lower half of the modes. The modes have Bose–Einstein statistics, and the structure is frozen at every temperature. Anharmonicity, the long free paths of sound waves, any electrons' heat and a film's interfaces are left out.", "known_error": "It usually reads low, and it failed its check on changes. For about 35 chalcogenide glasses and films at room temperature, it gave a median of about 0.75 of the measured value, and 0.6 to 1.15 for eight in ten. Most bulk selenides read about 0.7, as did Ge₂Sb₂Te₅, the best-measured film, while one laboratory's films and two Te-rich glasses mostly read high. It followed the changes among bulk Ge–Ga–Se glasses, but among like tellurides it did worse than assuming none. Other temperatures are unchecked, and many such glasses soften or crystallise below 600 K.", "at_300_k_w_per_m_k": 0.128, "along_x_y_and_z_at_300_k_w_per_m_k": [0.123, 0.129, 0.131], "by_temperature_w_per_m_k": {"100 K": 0.12, "150 K": 0.125, "200 K": 0.127, "250 K": 0.128, "300 K": 0.128, "400 K": 0.129, "500 K": 0.129, "600 K": 0.129}}, "run_times": ["r²SCAN+rVV10 relaxation, perturbation theory and Allen–Feldman sums in our DFT code (97 atoms): 737 s on 16 vCPUs (AMD EPYC)."]}